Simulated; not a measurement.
{"material": "Ag₃In on ZnO(000-1)", "family": "contacts to zinc oxide and gallium oxide", "design": {"semiconductor": "ZnO", "face": "(000-1)", "contact": "Ag3In"}, "name": "Ag₃In on ZnO(000-1)", "semiconductor": "ZnO", "semiconductor_face": "(000-1)", "contact": "Ag3In", "contact_structure": "relaxed from COD 1510013", "contact_space_group": "Pm-3m", "spin": "none, so any magnetic order is left out", "terminating_element": null, "segregated_element": null, "method": "Periodic cells of alternating semiconductor and contact, each with two interfaces and its own orientation of the contact, which takes the strain. The learned potential PET-MAD chose each cell's endings and arrangement. Our DFT code then relaxed all but the semiconductor's middle in r²SCAN (PAW, 480 eV). That build's own runs of the bulk crystals set its energies and levels against tables of the crystals' lattices, energies of formation and HSE06 band edges. Those tables and the comparison with measurements were made beforehand, with older builds of our DFT code. The potential searched cell 2 twice, on slabs with 6 and with 12 Å of the contact, and the first structure was kept unless the second was over 0.02 J/m² lower by that potential. A barrier joins r²SCAN's Fermi level to the bulk's HSE06 band edges through the electrostatic potential in that middle, with spin–orbit coupling in the valence edge. It is the named face's, and the interface energy is the mean of that face's and the opposite one's. The interface energy is against the bulk semiconductor and the strained contact, whose strain energy is the learned potential's, at the chemical potentials given, which are in the middle of any range that is left free, and against the pure element for any added atoms. That with no reservoir has each cell at the potentials that favour it least, of those that the two crystals allow. A relaxation has settled once its forces are under 0.12 eV/Å and the next step promises under 0.03 eV, or once they are under 0.35 eV/Å and two steps have gained under 0.03 eV.", "check_against_measurements": {"summary": "This method failed its comparison with measurements on such contacts. Against published electron barriers of 28 contacts on ZnO and β-Ga₂O₃, it was 0.57 eV off (root mean square), and 0.28 eV too low on average. The difference between two contacts was 0.75 eV off, which is worse than the 0.25 eV of predicting none, as it makes barriers vary with the metal far more than measured ones do. Compounds and interface energies are unchecked. That comparison came before the search was made to favour stoichiometric faces, and a rerun of most of its cases was still worse than predicting none. The calculated gaps of ZnO and β-Ga₂O₃ are only 2.50 and 4.19 eV, against a measured 3.35 (as quoted in Allen's thesis, University of Canterbury, 2008) and 4.88 (as quoted by Mock et al., Physical Review B 96, 245205, 2017), so hole barriers are probably too low. So these values are this method's, and aren't known to be a real contact's.", "properties": {}}, "notes": ["on this polar face the barrier is rough, as the potential's slope in the semiconductor's middle is followed in a straight line to the face", "every interface is clean and at 0 K; the search lets the outer 3 to 4 Å of each crystal mix, which for a reactive metal can take up most or all of the contact, as that may be only 11 Å thick", "the search is short and can miss the lowest arrangement, and the barriers have no image lowering or band bending", "the k-mesh is shifted to leave out the zone's centre, so states at a band's very edge aren't sampled; a negative barrier means that the Fermi level lies in the band, and its size is rough", "VASP supplied the band edges' small steps from the k-mesh to the true extrema, and the spin–orbit shift", "in choosing the cells, any more or less O than a stoichiometric face has was priced at whichever end of the semiconductor's range of chemical potentials favours it least", "the search could add or remove outer atoms, so the element that meets the contact needn't be the one that usually ends this face"], "caution": "Some of these results are doubtful; see the notes after them.", "electron_barrier_eV": 0.43, "hole_barrier_eV": 2.07, "hse06_band_gap_eV": 2.5, "interface_energy_J_per_m2": 0.88, "interface_energy_with_no_reservoir_J_per_m2": 0.93, "values_are": "means over the cells", "cells_without_a_result": 0, "barrier_standard_error_eV": 0.19, "barrier_standard_error_is": "from the 0.27 eV by which such a contact's cells usually scatter", "chemical_potentials_against_the_elements_eV": {"Zn": -1.64, "O": -1.64, "Ag": -0.03, "In": -0.08}, "cells": [{"contact_face": "(110)", "contact_strains_percent": [3.2, -5.2], "area_angstrom2": 72.7, "formula": "Ag42In19O72Zn72", "electron_barrier_eV": 0.55, "hole_barrier_eV": 1.95, "interface_energy_J_per_m2": 1.01, "rough_electron_barrier_at_the_opposite_face_eV": -0.1, "k_mesh": [6, 2, 1], "largest_force_eV_per_angstrom": 0.061, "relaxation_settled": true, "thickest_mixed_layer_angstrom": 0.0, "contact_atoms": 61, "contact_atoms_over_3.6_angstrom_from_the_semiconductors": 47, "structure_from_the_learned_potential": {"lattice_angstrom": [[4.858, 2.805, 0.0], [-6.478, 11.219, 0.0], [0.93, 2.089, 39.698]], "species": ["Ag", "Ag", "Ag", "Ag", "Ag", "Ag", "In", "In", "Ag", "Ag", "Ag", "In", "Ag", "Ag", "Ag", "Ag", "In", "In", "Zn", "Zn", "Zn", "Zn", "Zn", "O", "O", "O", "O", "O", "O", "O", "Zn", "O", "Zn", "Zn", "Zn", "Zn", "Zn", "Zn", "Zn", "O", "O", "Zn", "O", "O", "O", "O", "O", "O", "Zn", "Zn", "Zn", "Zn", "Zn", "Zn", "Zn", "Zn", "Zn", "Zn", "O", "O", "O", "O", "O", "O", "O", "O", "Zn", "Zn", "Zn", "Zn", "Zn", "Zn", "Zn", "Zn", "O", "O", "O", "O", "O", "O", "O", "O", "Zn", "Zn", "Zn", "Zn", "Zn", "Zn", "Zn", "Zn", "O", "O", "O", "O", "O", "O", "O", "O", "Zn", "Zn", "Zn", "Zn", "Zn", "Zn", "Zn", "Zn", "O", "O", "O", "O", "O", "O", "O", "O", "Zn", "Zn", "Zn", "Zn", "Zn", "Zn", "Zn", "Zn", "O", "O", "O", "O", "O", "O", "O", "O", "Zn", "Zn", "Zn", "Zn", "Zn", "Zn", "Zn", "Zn", "O", "O", "O", "O", "O", "O", "O", "O", "Zn", "Zn", "Zn", "Zn", "Zn", "Zn", "Zn", "Zn", "O", "O", "O", "O", "O", "O", "O", "O", "Ag", "In", "In", "In", "Ag", "In", "In", "Ag", "Ag", "Ag", "Ag", "Ag", "Ag", "In", "Ag", "In", "Ag", "In", "Ag", "Ag", "Ag", "Ag", "Ag", "Ag", "Ag", "Ag", "In", "Ag", "In", "Ag", "In", "Ag", "Ag", "Ag", "Ag", "Ag", "Ag", "Ag", "In", "Ag", "In", "Ag", "In"], "cartesian_positions_angstrom": [[1.433, 5.903, -16.031], [-1.005, 4.502, -16.022], [1.184, 0.721, -16.04], [3.603, 2.118, -16.021], [-0.771, 9.702, -16.006], [-3.198, 8.305, -16.003], [-1.078, 1.799, -14.564], [-3.352, 5.765, -14.562], [1.284, 3.29, -14.467], [-0.897, 7.143, -14.416], [-3.054, 10.84, -14.383], [-5.483, 9.447, -14.267], [-3.158, 8.246, -13.059], [3.521, 2.164, -13.008], [-0.758, 9.669, -13.065], [1.148, 0.807, -13.028], [-0.997, 4.525, -13.048], [1.454, 5.862, -13.065], [1.672, 2.739, -10.884], [-3.259, 11.27, -10.911], [-4.853, 8.41, -10.88], [-1.644, 8.458, -10.837], [-6.49, 11.214, -10.768], [0.075, 3.69, -10.106], [1.618, 6.584, -10.016], [-3.277, 9.413, -10.172], [-1.614, 12.126, -10.184], [1.61, 0.915, -10.089], [-0.034, 9.363, -10.074], [3.214, 3.771, -10.139], [-3.243, 5.67, -10.474], [-1.586, 6.59, -10.107], [-1.607, 2.838, -10.667], [0.025, 5.598, -10.651], [-3.256, 9.381, -8.174], [-1.622, 12.151, -8.177], [-4.851, 12.149, -8.107], [3.237, 3.731, -8.127], [-0.032, 9.385, -8.071], [-1.602, 2.796, -7.511], [1.614, 8.445, -7.52], [-1.607, 6.58, -8.073], [-0.01, 5.597, -7.51], [1.639, 2.797, -7.5], [-6.48, 11.211, -7.54], [-3.224, 11.229, -7.525], [-4.858, 8.449, -7.527], [-1.648, 8.443, -7.516], [0.03, 3.716, -8.096], [1.625, 6.548, -8.008], [-0.004, 11.239, -5.53], [-3.235, 11.223, -5.532], [1.615, 8.43, -5.51], [-1.632, 8.432, -5.515], [3.249, 5.602, -5.509], [-0.003, 5.606, -5.503], [0.001, -0.007, -5.54], [1.629, 2.796, -5.509], [-1.623, 12.158, -4.915], [1.617, 0.928, -4.919], [-0.005, 9.363, -4.922], [-3.246, 9.359, -4.912], [1.624, 6.552, -4.928], [-1.618, 6.556, -4.92], [3.246, 3.738, -4.915], [0.006, 3.74, -4.915], [-1.619, 12.154, -2.929], [1.619, 0.935, -2.929], [0.0, 9.35, -2.929], [-3.239, 9.35, -2.929], [1.619, 6.545, -2.929], [-1.619, 6.545, -2.929], [3.239, 3.74, -2.929], [0.0, 3.74, -2.929], [0.0, 11.219, -2.296], [-3.239, 11.219, -2.296], [1.619, 8.415, -2.296], [-1.619, 8.415, -2.296], [3.239, 5.61, -2.296], [0.0, 5.61, -2.296], [0.0, 0.0, -2.296], [1.619, 2.805, -2.296], [0.0, 11.219, -0.316], [-3.239, 11.219, -0.316], [1.619, 8.415, -0.316], [-1.619, 8.415, -0.316], [3.239, 5.61, -0.316], [0.0, 5.61, -0.316], [0.0, 0.0, -0.316], [1.619, 2.805, -0.316], [-1.619, 12.154, 0.316], [1.619, 0.935, 0.316], [0.0, 9.35, 0.316], [-3.239, 9.35, 0.316], [1.619, 6.545, 0.316], [-1.619, 6.545, 0.316], [3.239, 3.74, 0.316], [0.0, 3.74, 0.316], [-1.619, 12.154, 2.296], [1.619, 0.935, 2.296], [0.0, 9.35, 2.296], [-3.239, 9.35, 2.296], [1.619, 6.545, 2.296], [-1.619, 6.545, 2.296], [3.239, 3.74, 2.296], [0.0, 3.74, 2.296], [0.0, 11.219, 2.929], [-3.239, 11.219, 2.929], [1.619, 8.415, 2.929], [-1.619, 8.415, 2.929], [3.239, 5.61, 2.929], [0.0, 5.61, 2.929], [0.0, 0.0, 2.929], [1.619, 2.805, 2.929], [-0.006, 11.228, 4.896], [-3.238, 11.219, 4.899], [1.618, 8.403, 4.893], [-1.624, 8.418, 4.905], [3.236, 5.594, 4.914], [0.004, 5.6, 4.891], [-0.004, -0.007, 4.914], [1.625, 2.795, 4.907], [-1.623, 12.144, 5.56], [1.624, 0.925, 5.547], [0.006, 9.356, 5.515], [-3.246, 9.352, 5.54], [1.612, 6.541, 5.539], [-1.619, 6.538, 5.514], [3.237, 3.729, 5.559], [0.002, 3.737, 5.529], [0.01, 3.744, 7.496], [1.588, 6.542, 7.51], [-4.84, 12.123, 7.521], [0.036, 9.382, 7.474], [-3.267, 9.359, 7.506], [-1.63, 12.12, 7.537], [-1.616, 6.519, 7.468], [3.237, 3.711, 7.55], [-1.628, 2.819, 8.081], [-1.6, 8.419, 8.028], [-6.459, 11.19, 8.135], [-0.022, 5.609, 8.191], [1.624, 8.419, 8.146], [1.591, 2.773, 8.15], [-4.853, 8.409, 8.197], [-3.236, 11.192, 8.233], [-1.608, 2.821, 10.03], [-1.531, 8.452, 9.937], [-6.455, 11.15, 10.11], [-0.088, 5.653, 10.168], [-3.201, 5.653, 10.11], [1.578, 2.742, 10.127], [0.0, 11.249, 10.187], [-3.17, 11.134, 10.228], [3.232, 3.728, 10.448], [-1.673, 6.668, 10.824], [1.609, 6.563, 10.691], [-1.608, 12.14, 10.822], [0.016, 9.339, 10.778], [-0.021, 3.752, 10.792], [-3.154, 9.224, 10.812], [-4.837, 12.091, 10.842], [3.208, 3.832, 12.615], [1.772, 6.233, 12.816], [-2.527, 7.965, 12.588], [-0.005, 9.216, 13.021], [-1.929, 12.612, 13.111], [-0.077, 3.822, 13.03], [-4.705, 11.798, 13.012], [-2.542, 5.357, 14.722], [-0.167, 6.716, 14.731], [-4.597, 8.874, 14.612], [2.093, 2.846, 14.862], [-2.218, 10.25, 14.608], [-0.3, 1.468, 14.897], [-2.046, 12.834, 16.092], [-0.237, 4.111, 16.188], [2.216, 5.47, 16.247], [-2.381, 7.813, 16.253], [0.052, 9.206, 16.316], [-4.472, 11.431, 16.226], [-0.077, 6.613, 17.736], [-2.502, 5.212, 17.731], [-2.234, 10.348, 17.727], [-4.663, 8.948, 17.725], [2.096, 2.836, 17.716], [-0.332, 1.433, 17.735], [0.059, 9.179, 19.256], [-2.371, 7.777, 19.239], [-2.088, 12.895, 19.182], [-4.519, 11.494, 19.237], [2.222, 5.43, 19.233], [-0.205, 4.023, 19.194], [-2.502, 5.195, 20.715], [-0.075, 6.597, 20.717], [-4.666, 8.938, 20.726], [-2.236, 10.341, 20.727], [-0.34, 1.443, 20.694], [2.091, 2.846, 20.681], [-2.375, 7.776, 22.204], [0.056, 9.176, 22.242], [-4.53, 11.507, 22.239], [-2.099, 12.907, 22.196], [-0.197, 4.008, 22.174], [2.229, 5.413, 22.21]]}, "structure_relaxed_in_r2scan": {"lattice_angstrom": [[4.858, 2.805, 0.0], [-6.478, 11.219, 0.0], [0.981, 2.019, 40.099]], "species": ["Ag", "Ag", "Ag", "Ag", "Ag", "Ag", "In", "In", "Ag", "Ag", "Ag", "In", "Ag", "Ag", "Ag", "Ag", "In", "In", "Zn", "Zn", "Zn", "Zn", "Zn", "O", "O", "O", "O", "O", "O", "O", "Zn", "O", "Zn", "Zn", "Zn", "Zn", "Zn", "Zn", "Zn", "O", "O", "Zn", "O", "O", "O", "O", "O", "O", "Zn", "Zn", "Zn", "Zn", "Zn", "Zn", "Zn", "Zn", "Zn", "Zn", "O", "O", "O", "O", "O", "O", "O", "O", "Zn", "Zn", "Zn", "Zn", "Zn", "Zn", "Zn", "Zn", "O", "O", "O", "O", "O", "O", "O", "O", "Zn", "Zn", "Zn", "Zn", "Zn", "Zn", "Zn", "Zn", "O", "O", "O", "O", "O", "O", "O", "O", "Zn", "Zn", "Zn", "Zn", "Zn", "Zn", "Zn", "Zn", "O", "O", "O", "O", "O", "O", "O", "O", "Zn", "Zn", "Zn", "Zn", "Zn", "Zn", "Zn", "Zn", "O", "O", "O", "O", "O", "O", "O", "O", "Zn", "Zn", "Zn", "Zn", "Zn", "Zn", "Zn", "Zn", "O", "O", "O", "O", "O", "O", "O", "O", "Zn", "Zn", "Zn", "Zn", "Zn", "Zn", "Zn", "Zn", "O", "O", "O", "O", "O", "O", "O", "O", "Ag", "In", "In", "In", "Ag", "In", "In", "Ag", "Ag", "Ag", "Ag", "Ag", "Ag", "In", "Ag", "In", "Ag", "In", "Ag", "Ag", "Ag", "Ag", "Ag", "Ag", "Ag", "Ag", "In", "Ag", "In", "Ag", "In", "Ag", "Ag", "Ag", "Ag", "Ag", "Ag", "Ag", "In", "Ag", "In", "Ag", "In"], "cartesian_positions_angstrom": [[1.374, 5.97, -16.127], [-1.044, 4.54, -16.155], [1.166, 0.75, -16.272], [3.582, 2.14, -16.258], [-0.841, 9.774, -16.178], [-3.264, 8.373, -16.183], [-1.046, 1.798, -14.791], [-3.484, 5.875, -14.66], [1.287, 3.279, -14.788], [-0.982, 7.236, -14.666], [-3.116, 10.923, -14.564], [-5.552, 9.543, -14.224], [-3.213, 8.302, -13.135], [3.444, 2.27, -13.062], [-0.852, 9.739, -13.146], [1.098, 0.913, -13.1], [-1.244, 4.848, -13.098], [1.631, 5.427, -13.031], [1.704, 2.683, -10.911], [-3.257, 11.256, -10.855], [-4.84, 8.367, -10.942], [-1.65, 8.474, -10.917], [-6.478, 11.198, -10.855], [0.088, 3.676, -10.128], [1.635, 6.578, -10.04], [-3.281, 9.385, -10.167], [-1.591, 12.109, -10.203], [1.603, 0.878, -10.068], [-0.025, 9.332, -10.083], [3.23, 3.732, -10.104], [-3.228, 5.669, -10.492], [-1.564, 6.586, -10.125], [-1.585, 2.796, -10.603], [0.043, 5.583, -10.678], [-3.254, 9.365, -8.2], [-1.608, 12.142, -8.22], [-4.851, 12.127, -8.118], [3.249, 3.697, -8.13], [-0.036, 9.38, -8.109], [-1.596, 2.787, -7.518], [1.624, 8.438, -7.524], [-1.597, 6.581, -8.114], [-0.002, 5.587, -7.517], [1.637, 2.78, -7.479], [-6.474, 11.185, -7.507], [-3.209, 11.216, -7.517], [-4.855, 8.435, -7.512], [-1.642, 8.43, -7.5], [0.047, 3.702, -8.132], [1.631, 6.543, -8.041], [-0.0, 11.233, -5.541], [-3.227, 11.216, -5.548], [1.621, 8.428, -5.53], [-1.628, 8.427, -5.524], [3.254, 5.6, -5.53], [0.001, 5.603, -5.524], [0.007, -0.017, -5.536], [1.632, 2.792, -5.509], [-1.618, 12.148, -4.898], [1.625, 0.921, -4.905], [0.002, 9.355, -4.911], [-3.241, 9.352, -4.9], [1.627, 6.547, -4.922], [-1.612, 6.548, -4.911], [3.25, 3.738, -4.904], [0.007, 3.738, -4.905], [-1.619, 12.154, -2.929], [1.619, 0.935, -2.929], [0.0, 9.35, -2.929], [-3.239, 9.35, -2.929], [1.619, 6.545, -2.929], [-1.619, 6.545, -2.929], [3.239, 3.74, -2.929], [0.0, 3.74, -2.929], [0.0, 11.219, -2.296], [-3.239, 11.219, -2.296], [1.619, 8.415, -2.296], [-1.619, 8.415, -2.296], [3.239, 5.61, -2.296], [0.0, 5.61, -2.296], [0.0, 0.0, -2.296], [1.619, 2.805, -2.296], [0.0, 11.219, -0.316], [-3.239, 11.219, -0.316], [1.619, 8.415, -0.316], [-1.619, 8.415, -0.316], [3.239, 5.61, -0.316], [0.0, 5.61, -0.316], [0.0, 0.0, -0.316], [1.619, 2.805, -0.316], [-1.619, 12.154, 0.316], [1.619, 0.935, 0.316], [0.0, 9.35, 0.316], [-3.239, 9.35, 0.316], [1.619, 6.545, 0.316], [-1.619, 6.545, 0.316], [3.239, 3.74, 0.316], [0.0, 3.74, 0.316], [-1.619, 12.154, 2.296], [1.619, 0.935, 2.296], [0.0, 9.35, 2.296], [-3.239, 9.35, 2.296], [1.619, 6.545, 2.296], [-1.619, 6.545, 2.296], [3.239, 3.74, 2.296], [0.0, 3.74, 2.296], [0.0, 11.219, 2.929], [-3.239, 11.219, 2.929], [1.619, 8.415, 2.929], [-1.619, 8.415, 2.929], [3.239, 5.61, 2.929], [0.0, 5.61, 2.929], [0.0, 0.0, 2.929], [1.619, 2.805, 2.929], [-0.01, 11.239, 4.9], [-3.242, 11.231, 4.904], [1.62, 8.409, 4.898], [-1.624, 8.424, 4.912], [3.238, 5.604, 4.921], [0.005, 5.604, 4.897], [-0.006, 0.006, 4.92], [1.624, 2.805, 4.916], [-1.627, 12.157, 5.542], [1.62, 0.935, 5.537], [0.008, 9.364, 5.492], [-3.248, 9.362, 5.517], [1.612, 6.546, 5.528], [-1.616, 6.542, 5.497], [3.235, 3.739, 5.552], [0.002, 3.744, 5.528], [0.004, 3.756, 7.51], [1.584, 6.552, 7.509], [-4.853, 12.143, 7.524], [0.032, 9.401, 7.458], [-3.275, 9.38, 7.494], [-1.642, 12.15, 7.53], [-1.615, 6.527, 7.462], [3.229, 3.732, 7.556], [-1.636, 2.835, 8.077], [-1.608, 8.432, 7.973], [-6.47, 11.212, 8.126], [-0.024, 5.622, 8.176], [1.617, 8.432, 8.107], [1.59, 2.789, 8.138], [-4.865, 8.43, 8.149], [-3.244, 11.213, 8.196], [-1.627, 2.845, 10.043], [-1.532, 8.476, 9.886], [-6.478, 11.191, 10.122], [-0.086, 5.668, 10.172], [-3.213, 5.683, 10.081], [1.586, 2.768, 10.132], [-0.036, 11.286, 10.153], [-3.191, 11.182, 10.206], [3.219, 3.763, 10.488], [-1.68, 6.697, 10.756], [1.595, 6.605, 10.686], [-1.63, 12.172, 10.798], [0.001, 9.378, 10.691], [-0.022, 3.769, 10.751], [-3.171, 9.259, 10.724], [-4.85, 12.116, 10.812], [3.194, 3.935, 12.705], [1.735, 6.35, 12.842], [-2.596, 8.041, 12.496], [-0.017, 9.189, 12.975], [-1.996, 12.681, 13.17], [-0.043, 3.804, 13.021], [-4.702, 11.746, 13.006], [-2.513, 5.272, 14.995], [-0.125, 6.649, 14.963], [-4.641, 8.918, 14.66], [2.131, 2.749, 14.93], [-2.258, 10.298, 14.673], [-0.244, 1.382, 15.008], [-2.023, 12.776, 16.229], [-0.191, 4.025, 16.343], [2.266, 5.375, 16.291], [-2.406, 7.829, 16.353], [0.016, 9.239, 16.367], [-4.447, 11.367, 16.499], [-0.058, 6.565, 17.907], [-2.486, 5.173, 17.922], [-2.218, 10.304, 17.97], [-4.646, 8.904, 17.971], [2.126, 2.782, 17.853], [-0.3, 1.381, 17.898], [0.073, 9.141, 19.386], [-2.346, 7.726, 19.429], [-2.078, 12.867, 19.419], [-4.503, 11.464, 19.449], [2.249, 5.373, 19.351], [-0.186, 3.979, 19.352], [-2.492, 5.166, 20.91], [-0.063, 6.569, 20.898], [-4.642, 8.896, 20.958], [-2.219, 10.301, 20.951], [-0.327, 1.417, 20.878], [2.099, 2.826, 20.864], [-2.366, 7.742, 22.441], [0.067, 9.132, 22.408], [-4.518, 11.48, 22.417], [-2.08, 12.867, 22.412], [-0.192, 3.984, 22.349], [2.228, 5.41, 22.352]]}}, {"contact_face": "(111)", "contact_strains_percent": [-5.2, -5.2], "area_angstrom2": 27.3, "formula": "Ag17In8O27Zn27", "electron_barrier_eV": 0.3, "hole_barrier_eV": 2.2, "interface_energy_J_per_m2": 0.74, "rough_electron_barrier_at_the_opposite_face_eV": -0.34, "k_mesh": [6, 6, 1], "largest_force_eV_per_angstrom": 0.037, "relaxation_settled": true, "thickest_mixed_layer_angstrom": 0.0, "contact_atoms": 25, "contact_atoms_over_3.6_angstrom_from_the_semiconductors": 18, "structure_from_the_learned_potential": {"lattice_angstrom": [[4.858, 2.805, 0.0], [-4.858, 2.805, 0.0], [-1.029, -1.27, 40.978]], "species": ["Ag", "Ag", "Ag", "In", "In", "Ag", "Ag", "In", "Zn", "O", "Zn", "O", "O", "Zn", "Zn", "O", "Zn", "O", "O", "Zn", "Zn", "Zn", "Zn", "O", "O", "O", "Zn", "Zn", "Zn", "O", "O", "O", "Zn", "Zn", "Zn", "O", "O", "O", "Zn", "Zn", "Zn", "O", "O", "O", "Zn", "Zn", "Zn", "O", "O", "O", "Zn", "Zn", "Zn", "O", "O", "O", "Zn", "Zn", "Zn", "O", "O", "O", "Ag", "In", "In", "Ag", "Ag", "In", "Ag", "Ag", "Ag", "Ag", "Ag", "Ag", "In", "Ag", "Ag", "Ag", "In"], "cartesian_positions_angstrom": [[0.071, 2.756, -16.103], [-4.783, 2.75, -16.036], [2.51, 4.159, -16.086], [-2.366, 4.151, -16.084], [-0.773, 1.472, -13.565], [1.651, 2.874, -13.564], [-3.2, 2.866, -13.053], [-0.763, 4.274, -13.206], [1.63, 2.827, -10.809], [0.005, 3.743, -10.121], [-1.632, 2.808, -10.716], [1.627, 0.974, -10.091], [3.251, 3.741, -10.125], [0.031, 5.632, -10.731], [1.622, 0.951, -8.083], [0.002, 5.616, -7.52], [3.241, 3.742, -8.109], [-1.614, 2.81, -7.525], [1.624, 2.821, -7.512], [0.008, 3.746, -8.106], [-1.616, 2.807, -5.52], [0.001, 0.004, -5.519], [1.621, 2.812, -5.512], [1.623, 0.94, -4.921], [-1.616, 0.94, -4.918], [0.0, 3.746, -4.918], [1.619, 0.935, -2.929], [-1.619, 0.935, -2.929], [0.0, 3.74, -2.929], [-1.619, 2.805, -2.296], [0.0, 0.0, -2.296], [1.619, 2.805, -2.296], [-1.619, 2.805, -0.316], [0.0, 0.0, -0.316], [1.619, 2.805, -0.316], [1.619, 0.935, 0.316], [-1.619, 0.935, 0.316], [0.0, 3.74, 0.316], [1.619, 0.935, 2.296], [-1.619, 0.935, 2.296], [0.0, 3.74, 2.296], [-1.619, 2.805, 2.929], [0.0, 0.0, 2.929], [1.619, 2.805, 2.929], [-1.621, 2.798, 4.901], [-0.004, -0.004, 4.902], [1.619, 2.799, 4.901], [1.619, 0.929, 5.537], [-1.623, 0.931, 5.546], [-0.001, 3.735, 5.538], [-0.003, 3.726, 7.504], [1.619, 0.927, 7.505], [-1.624, 0.926, 7.514], [-4.856, 2.792, 8.142], [1.614, 2.794, 8.155], [-1.623, 2.8, 8.155], [-0.022, 5.607, 10.101], [1.638, 2.804, 10.121], [-1.627, 2.763, 10.121], [3.238, 3.723, 10.726], [-0.008, 3.722, 10.77], [1.616, 0.926, 10.771], [-1.442, 0.811, 13.028], [1.49, 0.896, 12.933], [-0.045, 3.847, 12.929], [-1.708, 2.789, 14.986], [1.556, 2.87, 14.986], [-5.114, 2.92, 16.015], [-0.197, 2.916, 17.352], [-2.659, 1.505, 17.346], [-2.664, 4.258, 17.311], [0.681, 1.466, 19.774], [0.685, 4.277, 19.82], [-1.758, 2.871, 19.8], [3.138, 2.868, 19.682], [-2.561, 1.467, 22.339], [-2.561, 4.279, 22.313], [-4.997, 2.873, 22.305], [-0.135, 2.873, 22.364]]}, "structure_relaxed_in_r2scan": {"lattice_angstrom": [[4.858, 2.805, 0.0], [-4.858, 2.805, 0.0], [-0.997, -1.274, 40.968]], "species": ["Ag", "Ag", "Ag", "In", "In", "Ag", "Ag", "In", "Zn", "O", "Zn", "O", "O", "Zn", "Zn", "O", "Zn", "O", "O", "Zn", "Zn", "Zn", "Zn", "O", "O", "O", "Zn", "Zn", "Zn", "O", "O", "O", "Zn", "Zn", "Zn", "O", "O", "O", "Zn", "Zn", "Zn", "O", "O", "O", "Zn", "Zn", "Zn", "O", "O", "O", "Zn", "Zn", "Zn", "O", "O", "O", "Zn", "Zn", "Zn", "O", "O", "O", "Ag", "In", "In", "Ag", "Ag", "In", "Ag", "Ag", "Ag", "Ag", "Ag", "Ag", "In", "Ag", "Ag", "Ag", "In"], "cartesian_positions_angstrom": [[0.078, 2.754, -16.137], [-4.772, 2.739, -16.047], [2.523, 4.154, -16.125], [-2.367, 4.145, -16.084], [-0.779, 1.478, -13.636], [1.646, 2.874, -13.554], [-3.208, 2.858, -13.055], [-0.767, 4.278, -13.171], [1.631, 2.823, -10.815], [0.008, 3.735, -10.121], [-1.64, 2.815, -10.733], [1.624, 0.978, -10.081], [3.253, 3.743, -10.138], [0.04, 5.63, -10.74], [1.622, 0.951, -8.092], [-0.0, 5.614, -7.516], [3.241, 3.742, -8.132], [-1.613, 2.806, -7.518], [1.626, 2.822, -7.503], [0.007, 3.742, -8.123], [-1.616, 2.806, -5.526], [0.0, 0.002, -5.526], [1.622, 2.812, -5.517], [1.622, 0.937, -4.915], [-1.615, 0.939, -4.91], [0.0, 3.744, -4.912], [1.619, 0.935, -2.929], [-1.619, 0.935, -2.929], [0.0, 3.74, -2.929], [-1.619, 2.805, -2.296], [0.0, 0.0, -2.296], [1.619, 2.805, -2.296], [-1.619, 2.805, -0.316], [0.0, 0.0, -0.316], [1.619, 2.805, -0.316], [1.619, 0.935, 0.316], [-1.619, 0.935, 0.316], [0.0, 3.74, 0.316], [1.619, 0.935, 2.296], [-1.619, 0.935, 2.296], [0.0, 3.74, 2.296], [-1.619, 2.805, 2.929], [0.0, 0.0, 2.929], [1.619, 2.805, 2.929], [-1.621, 2.797, 4.907], [-0.003, -0.004, 4.908], [1.62, 2.8, 4.907], [1.619, 0.93, 5.533], [-1.621, 0.93, 5.543], [-0.001, 3.734, 5.533], [-0.002, 3.727, 7.509], [1.62, 0.927, 7.509], [-1.624, 0.926, 7.524], [-4.854, 2.791, 8.138], [1.612, 2.792, 8.149], [-1.622, 2.801, 8.148], [-0.019, 5.605, 10.107], [1.634, 2.802, 10.126], [-1.626, 2.768, 10.126], [3.237, 3.724, 10.712], [-0.006, 3.722, 10.772], [1.617, 0.924, 10.773], [-1.419, 0.793, 13.036], [1.489, 0.888, 12.951], [-0.044, 3.848, 12.945], [-1.684, 2.778, 14.984], [1.554, 2.873, 14.981], [-5.166, 2.964, 16.082], [-0.215, 2.934, 17.361], [-2.69, 1.519, 17.328], [-2.695, 4.253, 17.293], [0.664, 1.461, 19.772], [0.664, 4.282, 19.822], [-1.777, 2.868, 19.794], [3.114, 2.867, 19.648], [-2.531, 1.472, 22.302], [-2.524, 4.278, 22.292], [-4.965, 2.878, 22.286], [-0.095, 2.876, 22.348]]}}], "notes_on_the_results": {"notes": ["in cell 2 part of the thin contact has sheared or left its crystal's sites, and the interface energy includes what that gained", "at electron barriers under 0.37 eV the Fermi level is inside r²SCAN's own conduction band, whose electrons may hold the barrier up", "the search could add or remove atoms at the chemical potentials given, as if from a reservoir, and the interface energy includes what that gained; had the two crystals been their only source, with pure elements left over, the same cells would give 0.93 J/m², or less if those elements reacted in turn"]}, "run_times": ["structure search with the learned potential PET-MAD, 2 runs (78 to 205 atoms): 284 to 774 s each on 16 vCPUs (AMD EPYC, Intel Xeon).", "r²SCAN relaxation in our DFT code (205 atoms): 1,104 s on 16 vCPUs (Intel Xeon).", "r²SCAN single point in our DFT code (205 atoms): 600 s on 60 vCPUs (Intel Xeon).", "structure search with the learned potential PET-MAD (79 atoms): 636 s on 16 vCPUs (AMD EPYC).", "r²SCAN relaxation of a contact's cell in our DFT code (79 atoms): 295 s on 16 vCPUs (Intel Xeon).", "r²SCAN single point of a contact's cell in our DFT code (79 atoms): 113 s on 16 vCPUs (Intel Xeon).", "r²SCAN single point of the bulk semiconductor in our DFT code (4 atoms): 3 s on 16 vCPUs (AMD EPYC).", "r²SCAN single points of the bulk references in our DFT code, 6 runs (1 to 4 atoms): 3 to 14 s each on 8 vCPUs (AMD EPYC, Intel Xeon)."]}